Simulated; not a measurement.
{"material": "amorphous SiO₂/largely crystalline HfO₂ with an oxide layer of 75% Be and 25% Ga", "family": "dipole layers between amorphous silica and largely crystalline hafnia", "design": {"dopant": "Ga", "codopant": "Be", "share": 75}, "added_cations_1e14_per_cm2": {"Be": 5.44, "Ga": 1.81}, "method": "Learned potentials made this structure. NEP89 quenched the two films, and PET-MAD relaxed them, and then, with every mass set to 25 u, melted the middle of the stack at 5000 K, held it at 3200 K for 4.5 ps, cooled it to 1400 K in 9 ps and then to 100 K, and relaxed it. r²SCAN at 500 eV (PAW, Γ point, dipole correction) then relaxed it for up to 12 steps, towards 0.12 eV/Å. Atoms tagged 0 stayed where the potentials put them, and those tagged 2 moved as one body. The undoped stacks' and crystalline oxides' values were calculated beforehand in the DFT code, with the same PAW files. A threshold shift is the vacuum step of a blank, which is the same stack with a layer of HfO₂, less this stack's.", "check_against_measurements": "This method missed its check: for six elements, differences between mean shifts were 0.32 V off, where 0.25 was allowed and predicting no change gives 0.44. That supports a large change's direction, and not its size. The other quantities are unchecked. No measured shift was compared for Be. No measured shift was compared for Ga.", "limits": "There is no silicon channel, gate metal or fixed charge, and the layer was put at the interface by hand. The potentials have no explicit long-range electrostatics. PET-MAD's energies favour large dipoles more than r²SCAN's do, so it probably exaggerates differences between layers. The slab's free faces can set its gap. The melt's height is fixed by an assumed volume for each oxide, which the added thickness mostly repeats.", "note": "This is one small glass. Its step scatters from glass to glass by 0.6 to 1.2 V, depending on the layer, so only the mean of many is a prediction. A state's shares are as the DFT code divides it among the atoms, and another division would give other shares.", "zero_of_the_shifts": "The blank only adds HfO₂ to HfO₂, which should shift nothing, yet its vacuum step lies 0.26 ± 0.05 V from that of the stack with no layer, for an unknown cause. So the zero of these shifts is unsure by about that much, and those from the blank were mostly more negative than the measured ones.", "threshold_shift_of_all_cells_V": {"mean": 0.144, "standard_error": 0.078, "cells": 127, "mean_from_the_stack_with_no_layer": 0.412}, "r2SCAN": {"vacuum_step_hafnia_less_silica_eV": -1.479, "slab_gap_eV": 4.057, "highest_filled_state_shares": {"O": 0.94, "Si": 0.0, "Hf": 0.06, "Be": 0.01, "Ga": 0.0}, "lowest_empty_state_shares": {"O": 0.48, "Si": 0.01, "Hf": 0.41, "Be": 0.01, "Ga": 0.1}, "threshold_shift_V": -0.312, "largest_force_left_eV_per_angstrom": 0.088, "dopants": {"Be": {"effective_coordination_number": 3.02, "oxygen_bond_angstrom": 1.577, "share_of_its_oxygens_on_Si": 0.33, "share_of_its_oxygens_on_Hf": 0.73}, "Ga": {"effective_coordination_number": 4.66, "oxygen_bond_angstrom": 1.947, "share_of_its_oxygens_on_Si": 0.2, "share_of_its_oxygens_on_Hf": 0.9}}, "Si_O_Si_bridges": 42, "oxygens_on_one_Si": 12, "O_O_bonds": 0}, "structure_from_the_learned_potentials": {"cell_angstrom": [10.5, 10.5, 28.0], "elements": "O O Si O Si O Si O O O O Si O Si O O Si O O O O O O Si O O O O Si O O O Si Si Si O O Si O O Si O Si O O Si Si O O Si O Si Si O Si Si O O O O O O O O O O O Si O O Si Si Hf O O Hf O Hf Hf O O O O O O Hf O Hf O O O O O Hf Hf O Hf Hf O O Hf Hf O O Hf Hf Hf O O Hf O Hf O O O O O O Hf Hf O O O Hf O Hf O O O O O O O O O O O O Hf O O O Hf Hf O O Be Be Be O Be O Be O Ga Ga Be O O O O", "tags": "11100011000100101010111111001111011110100100110001010000101110011011010122222211221222221121222212211121121121211122221212121121112111112112112111111111111111111", "positions_angstrom": [[7.728, 3.128, 10.659], [3.853, 5.646, 9.907], [0.748, 7.996, 11.368], [10.055, 2.446, 9.079], [4.059, 4.326, 6.129], [10.076, 6.903, 7.921], [5.202, 6.27, 10.612], [8.482, 2.234, 13.079], [9.13, 8.247, 6.042], [6.52, 6.773, 7.884], [8.006, 0.011, 5.974], [5.72, 0.258, 11.784], [5.602, 4.932, 6.063], [1.937, 6.441, 5.821], [1.095, 7.594, 9.854], [5.473, 0.71, 6.712], [6.924, 7.657, 15.391], [7.048, 4.171, 8.116], [5.959, 1.133, 13.246], [9.766, 10.467, 7.827], [9.052, 0.278, 10.245], [5.528, 7.756, 9.972], [2.668, 0.662, 10.551], [3.736, 1.461, 9.623], [3.67, 3.061, 9.826], [9.78, 8.688, 11.64], [3.003, 5.303, 5.283], [2.064, 6.485, 7.447], [9.738, 8.248, 15.629], [5.495, 8.267, 15.053], [1.434, 4.38, 9.42], [4.586, 3.013, 15.031], [3.913, 1.186, 6.556], [8.507, 9.383, 10.864], [7.62, 4.402, 9.632], [1.873, 9.035, 11.86], [1.081, 6.638, 12.196], [9.46, 9.825, 6.337], [6.579, 5.433, 10.301], [7.665, 1.368, 8.169], [1.809, 9.397, 6.079], [8.112, 8.159, 9.862], [6.841, 5.403, 7.061], [6.835, 9.361, 8.088], [7.132, 9.91, 11.65], [10.451, 3.826, 9.837], [6.793, 7.977, 8.943], [0.389, 10.054, 5.554], [3.007, 0.001, 5.846], [7.8, 5.241, 13.965], [3.948, 2.685, 5.837], [3.082, 4.428, 9.165], [1.074, 7.456, 8.282], [0.328, 6.162, 5.516], [9.141, 1.09, 8.844], [9.542, 6.713, 6.394], [2.448, 0.47, 17.208], [3.537, 4.511, 7.61], [5.214, 1.027, 10.359], [8.422, 4.826, 12.559], [9.208, 4.863, 9.511], [3.166, 1.264, 8.001], [1.465, 8.93, 7.642], [10.281, 3.448, 11.425], [4.974, 6.27, 12.18], [2.218, 7.992, 5.317], [8.139, 8.74, 15.658], [8.729, 3.322, 11.959], [8.254, 5.712, 6.281], [0.54, 1.51, 14.854], [6.946, 0.243, 7.218], [2.859, 10.293, 11.922], [9.775, 8.84, 22.279], [2.771, 2.342, 20.71], [8.02, 4.746, 22.706], [8.024, 0.932, 21.191], [9.769, 2.344, 20.708], [4.522, 0.932, 21.194], [8.132, 5.176, 17.285], [7.881, 1.296, 18.953], [2.772, 7.59, 20.694], [1.023, 9.984, 22.711], [0.912, 0.987, 19.074], [8.026, 9.988, 22.712], [9.773, 5.063, 20.891], [6.274, 8.841, 22.283], [6.272, 10.317, 20.902], [1.025, 6.178, 21.174], [6.552, 3.938, 16.725], [7.925, 3.818, 18.79], [4.52, 9.988, 22.717], [1.838, 3.062, 16.619], [9.778, 7.59, 20.691], [2.774, 3.596, 22.292], [6.272, 3.599, 22.287], [8.021, 2.302, 22.663], [2.504, 2.394, 18.55], [9.771, 3.596, 22.29], [9.774, 10.317, 20.895], [4.679, 6.661, 19.041], [4.588, 10.452, 17.298], [2.049, 0.006, 15.092], [4.524, 2.3, 22.667], [9.738, 7.089, 16.808], [3.264, 4.307, 16.059], [1.023, 0.931, 21.19], [7.91, 0.14, 17.207], [1.309, 8.824, 18.429], [1.023, 7.542, 22.65], [9.758, 2.683, 18.668], [1.023, 4.74, 22.708], [1.603, 6.611, 14.045], [2.961, 6.186, 16.821], [4.116, 3.543, 17.846], [6.273, 5.064, 20.886], [8.026, 7.548, 22.645], [6.268, 2.343, 20.707], [2.775, 5.06, 20.893], [2.771, 7.301, 18.545], [8.024, 6.181, 21.172], [8.212, 0.705, 15.128], [4.524, 4.745, 22.708], [8.031, 6.603, 18.943], [2.773, 8.839, 22.282], [8.722, 4.621, 15.164], [10.011, 7.808, 18.669], [1.019, 2.297, 22.664], [1.042, 3.507, 19.098], [3.785, 8.597, 17.274], [1.373, 4.731, 14.787], [6.275, 7.593, 20.693], [6.233, 4.726, 14.13], [9.929, 4.23, 17.273], [4.419, 9.83, 12.079], [6.298, 9.314, 17.888], [0.032, 9.698, 15.705], [4.527, 7.547, 22.645], [4.465, 1.162, 18.983], [6.172, 2.678, 18.437], [2.773, 10.315, 20.898], [2.44, 8.396, 14.794], [1.036, 6.394, 19.081], [4.524, 6.179, 21.173], [0.079, 3.374, 15.567], [9.602, 1.621, 16.92], [9.096, 9.445, 18.211], [7.592, 1.261, 13.83], [5.913, 3.774, 15.329], [9.795, 0.734, 15.459], [6.159, 1.283, 16.983], [4.816, 1.502, 14.458], [6.761, 6.716, 16.722], [4.988, 5.649, 13.515], [2.479, 0.601, 13.261], [6.315, 7.568, 18.643], [3.907, 7.56, 15.663], [1.411, 10.322, 18.206], [4.111, 0.41, 15.336], [3.785, 5.897, 14.513], [7.596, 6.833, 14.155], [10.366, 7.43, 14.412]]}, "structure_after_r2SCAN": {"cell_angstrom": [10.5, 10.5, 28.0], "elements": "O O Si O Si O Si O O O O Si O Si O O Si O O O O O O Si O O O O Si O O O Si Si Si O O Si O O Si O Si O O Si Si O O Si O Si Si O Si Si O O O O O O O O O O O Si O O Si Si Hf O O Hf O Hf Hf O O O O O O Hf O Hf O O O O O Hf Hf O Hf Hf O O Hf Hf O O Hf Hf Hf O O Hf O Hf O O O O O O Hf Hf O O O Hf O Hf O O O O O O O O O O O O Hf O O O Hf Hf O O Be Be Be O Be O Be O Ga Ga Be O O O O", "tags": "11100011000100101010111111001111011110100100110001010000101110011011010122222211221222221121222212211121121121211122221212121121112111112112112111111111111111111", "positions_angstrom": [[7.675, 3.111, 10.622], [3.802, 5.67, 9.878], [0.678, 8.021, 11.349], [10.055, 2.446, 9.079], [4.059, 4.326, 6.129], [10.076, 6.903, 7.921], [5.148, 6.292, 10.585], [8.373, 2.263, 13.064], [9.13, 8.247, 6.042], [6.52, 6.773, 7.884], [8.006, 0.011, 5.974], [5.635, 0.25, 11.741], [5.602, 4.932, 6.063], [1.937, 6.441, 5.821], [1.076, 7.629, 9.848], [5.473, 0.71, 6.712], [6.676, 7.647, 15.266], [7.048, 4.171, 8.116], [5.827, 1.14, 13.19], [9.766, 10.467, 7.827], [9.017, 0.29, 10.244], [5.506, 7.768, 9.944], [2.604, 0.669, 10.512], [3.687, 1.469, 9.608], [3.616, 3.067, 9.828], [9.726, 8.726, 11.647], [3.003, 5.303, 5.283], [2.064, 6.485, 7.447], [9.488, 8.241, 15.52], [5.253, 8.269, 14.934], [1.397, 4.393, 9.416], [4.365, 2.986, 14.919], [3.913, 1.186, 6.556], [8.457, 9.404, 10.864], [7.58, 4.414, 9.634], [1.796, 9.053, 11.863], [0.962, 6.643, 12.152], [9.46, 9.825, 6.337], [6.515, 5.428, 10.292], [7.665, 1.368, 8.169], [1.809, 9.397, 6.079], [8.097, 8.161, 9.874], [6.841, 5.403, 7.061], [6.835, 9.361, 8.088], [7.068, 9.931, 11.624], [10.417, 3.834, 9.842], [6.793, 7.977, 8.943], [0.389, 10.054, 5.554], [3.007, 0.001, 5.846], [7.591, 5.236, 13.854], [3.948, 2.685, 5.837], [3.046, 4.435, 9.157], [1.074, 7.456, 8.282], [0.328, 6.162, 5.516], [9.141, 1.09, 8.844], [9.542, 6.713, 6.394], [2.2, 0.45, 17.086], [3.537, 4.511, 7.61], [5.159, 1.022, 10.322], [8.299, 4.837, 12.483], [9.169, 4.869, 9.527], [3.166, 1.264, 8.001], [1.465, 8.93, 7.642], [10.215, 3.446, 11.428], [4.887, 6.318, 12.144], [2.218, 7.992, 5.317], [7.89, 8.726, 15.539], [8.653, 3.328, 11.928], [8.254, 5.712, 6.281], [0.334, 1.478, 14.748], [6.946, 0.243, 7.218], [2.783, 10.309, 11.884], [9.505, 8.855, 22.158], [2.501, 2.357, 20.59], [7.75, 4.761, 22.585], [7.754, 0.947, 21.07], [9.499, 2.36, 20.587], [4.252, 0.947, 21.073], [7.886, 5.165, 17.165], [7.625, 1.299, 18.832], [2.502, 7.605, 20.573], [0.753, 9.999, 22.59], [0.661, 0.98, 18.951], [7.756, 10.004, 22.591], [9.503, 5.078, 20.771], [6.004, 8.856, 22.162], [6.002, 10.332, 20.781], [0.755, 6.193, 21.053], [6.301, 3.929, 16.601], [7.659, 3.83, 18.682], [4.25, 10.003, 22.596], [1.606, 3.045, 16.511], [9.508, 7.606, 20.571], [2.504, 3.611, 22.171], [6.002, 3.614, 22.166], [7.751, 2.318, 22.542], [2.244, 2.392, 18.429], [9.501, 3.612, 22.169], [9.504, 10.332, 20.775], [4.413, 6.662, 18.92], [4.35, 10.447, 17.199], [1.835, 0.0, 14.988], [4.254, 2.316, 22.547], [9.47, 7.084, 16.697], [3.039, 4.283, 15.947], [0.753, 0.946, 21.069], [7.665, 0.13, 17.088], [1.054, 8.823, 18.298], [0.753, 7.557, 22.529], [9.501, 2.688, 18.551], [0.753, 4.755, 22.587], [1.372, 6.594, 14.016], [2.678, 6.175, 16.695], [3.872, 3.546, 17.741], [6.003, 5.079, 20.765], [7.756, 7.563, 22.524], [5.998, 2.358, 20.586], [2.505, 5.076, 20.773], [2.499, 7.293, 18.415], [7.754, 6.196, 21.051], [8.02, 0.682, 15.039], [4.254, 4.76, 22.587], [7.761, 6.615, 18.823], [2.503, 8.854, 22.161], [8.485, 4.625, 15.072], [9.756, 7.814, 18.553], [0.749, 2.312, 22.544], [0.786, 3.5, 18.982], [3.555, 8.583, 17.174], [1.146, 4.696, 14.69], [6.005, 7.608, 20.572], [6.038, 4.675, 13.999], [9.678, 4.22, 17.163], [4.336, 9.819, 12.026], [6.061, 9.303, 17.775], [-0.204, 9.678, 15.61], [4.256, 7.562, 22.524], [4.207, 1.163, 18.871], [5.922, 2.675, 18.316], [2.503, 10.33, 20.777], [2.209, 8.389, 14.725], [0.767, 6.397, 18.963], [4.253, 6.194, 21.052], [-0.156, 3.351, 15.466], [9.395, 1.621, 16.809], [8.865, 9.459, 18.09], [7.437, 1.273, 13.756], [5.694, 3.74, 15.201], [9.596, 0.713, 15.382], [5.916, 1.278, 16.868], [4.6, 1.479, 14.363], [6.502, 6.698, 16.588], [4.805, 5.626, 13.436], [2.408, 0.657, 13.198], [6.05, 7.558, 18.52], [3.687, 7.549, 15.566], [1.127, 10.319, 18.056], [3.909, 0.389, 15.254], [3.598, 5.867, 14.427], [7.349, 6.821, 14.033], [10.121, 7.413, 14.309]]}, "run_times": ["melt and quench of 2 cells with the learned potential PET-MAD, 64 runs (161 atoms): 1,880 to 5,848 s each on 4 vCPUs (AMD EPYC, Intel Xeon).", "r²SCAN relaxation, 127 runs (161 atoms): 128 to 845 s each on 16 vCPUs (AMD EPYC, Intel Xeon).", "HSE06 single point, 4 runs (161 atoms): 317 to 617 s each on 16 vCPUs (AMD EPYC)."]}